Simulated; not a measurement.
{"formula": "Mg2OSe", "space_group": "Pmmn", "property": "point defect", "of": {"defect": "F on Se's site"}, "method": {"name": "DD-RSH-CAM supercell at one k-point, with the atoms held where r²SCAN left them after a search in PBEsol, and corrected for its size", "program": "VASP 6.6.1, with our DFT code for the band gap and the permittivities, and pydefect 0.10.1 for the correction", "known_error": "Seventeen donors' levels were 0.19 eV from measured ones on average, but the six deeper than 0.1 eV were 0.4 off and the worst 1.7."}, "notes": ["Charges from +1 to −1 were calculated, in a supercell of 64 atoms whose images lie 10.9 Å apart. There, at one mean-value k-point, away from Γ, VASP relaxed 13 defect structures with PBEsol, and then, with r²SCAN, the best at each charge that the defect held. A relaxation stops, often at its first step in the second functional, once it is predicted to gain under 4 meV more in the first or 8 meV in the second, and that gain is counted. One that runs out of steps may have up to 50 meV left. The size correction (after Kumagai and Oba) uses a static permittivity of 12.6 to 15.2 by axis.", "Only the nearest neighbours are listed, so longer bonds may be left out.", "The remaining notes are on the crystal's structure and ground state.", "The gap in r²SCAN is typically 20 to 30% too narrow, by our tests."], "caution": "Some of these results are doubtful; see the notes after them.", "structure": {"origin_choice": 2, "cell": {"a": 3.684, "b": 4.047, "c": 8.092}, "sites": [["Mg", "2a", 0.25, 0.25, 0.1697], ["Mg", "2b", 0.25, 0.75, 0.4538], ["O", "2a", 0.25, 0.25, 0.4237], ["Se", "2a", 0.25, 0.25, 0.8339]], "relaxed_in": "r²SCAN", "starting_structure": "a calculated one from the Alexandria database"}, "values": {"host_band_gap_eV": 4.28, "stable_charges": [1, 0, -1], "transition_levels": [{"charges": "+1/0", "above_valence_band_eV": 3.42, "below_conduction_band_eV": 0.86}, {"charges": "0/-1", "above_valence_band_eV": 3.43, "below_conduction_band_eV": 0.85}]}, "ground_state": {"method": "r²SCAN", "program": "our DFT code", "energy_above_hull_meV_per_atom": 71, "magnetic_order": "none"}, "notes_on_the_results": {"notes": ["VASP then ran DD-RSH-CAM on three of the defect's structures and on the perfect cell, with the atoms held. Those are the states that were stable in r²SCAN or might become so, and the hybrid hasn't tested any other charge. The valence-band top is the perfect cell's highest level, moved by r²SCAN's step from its k-point to the true top, and the gap of 4.3 eV is DD-RSH-CAM's by our DFT code. DD-RSH-CAM's share of exact exchange falls from 100% at short range to 21% at long range, which is the inverse of the crystal's electronic permittivity, and is half way between at 0.4 Å.", "As the Fermi level rises through the gap, the defect's charge goes from +1 to 0, then −1. (+1/0) lies 3.42 eV above the valence-band top and 0.86 eV below the conduction-band bottom. (0/−1) lies 3.43 eV above the valence-band top and 0.85 eV below the conduction-band bottom.", "Counting from the valence-band top, the study from r²SCAN's energies, in HSE06's gap of 3.6 eV, has (+1/0) at 3.00 eV; (0/−1) at 3.16 eV. That puts (+1/0) 0.57 eV and (0/−1) 0.41 eV below HSE06's conduction-band bottom.", "At a charge of +1, it has 3 Mg at 2.02 to 2.91 Å, where Se had 7 Mg at 2.72 to 2.97 Å (of which 4 Mg are now 3.18 to 3.60 Å away), and lies 0.8 Å off the site. At a charge of 0, with one unpaired electron and 60% of the atoms' spin on two Mg, one Se, two O and one F, it has 3 Mg at 1.97 to 2.75 Å, where Se had 7 Mg at 2.72 to 2.97 Å (of which 4 Mg are now 3.31 to 3.57 Å away), and lies 1.1 Å off the site. At a charge of −1, it has 5 Mg at 1.98 to 2.92 Å, where Se had 7 Mg at 2.72 to 2.97 Å (of which 3 Mg are now 3.44 to 3.55 Å away), and lies 1.4 Å off the site.", "The charge 0 is stable by only 0.01 eV, which is within this method's error, so it may not be stable at all. In our tests on nine oxides of Zn, Cd or main-group metals, DD-RSH-CAM's gap was always wider than the measured one, by 0.7 eV on average. So this gap may be too wide, and levels may lie nearer one edge or both than is given."]}, "run_times": {"this_property": ["Our DFT code, r²SCAN DFPT permittivity and Born charges with their ground state (8 atoms, 72 k-points, 500-point k-mesh for the density and further k-points of its own for the field's response): 94 s on 4 vCPUs (AMD EPYC).", "Our DFT code, RPA@r²SCAN dielectric matrix at one q-point with its ground state (8 atoms, 4 k-points, 1,083 empty bands, 150 eV screening cutoff): 11 s on 16 vCPUs (Intel Xeon).", "Our DFT code, DD-RSH-CAM single point (8 atoms, 75 k-points): 9 s on 16 vCPUs (AMD EPYC 9R45).", "Our DFT code, DD-RSH-CAM's screened stand-in single point with band energies (8 atoms, 75 k-points, bands at 3 k-points): 34 s on 16 vCPUs (Intel Xeon).", "Our DFT code, r²SCAN single point (8 atoms, 72 k-points): 5 s on 4 vCPUs (Intel Xeon 6975P-C).", "Our DFT code, HSE06 single point with band energies (8 atoms, 75 k-points, bands at 3 k-points): 28 s on 16 vCPUs (Intel Xeon).", "Our DFT code, r²SCAN single point with band energies (8 atoms, 160 k-points, bands at 4 k-points): 5 s on 4 vCPUs (AMD EPYC 9R45).", "Our DFT code, r²SCAN DFPT Γ-point phonons, permittivity and Born charges with their ground state (8 atoms, 72 k-points, 500-point k-mesh for the density and further k-points of its own for the field's response): 26 s on 16 vCPUs (AMD EPYC).", "pydefect, finite-size charge corrections, 13 runs: 1 to 3 s each on 4 vCPUs (AMD EPYC), summing to 31 s.", "Its runs, timed or not, include those on the perfect crystal, and the semilocal search for the defect's structures."]}}